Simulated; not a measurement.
{"formula": "Cu2ZnSiSe4", "space_group": "Pmn2_1", "property": "point defect", "of": {"defect": "N on Se's site", "site": ["Se", "2a", 0, 0.6813, 0.3471]}, "method": {"name": "DD-RSH-CAM supercell at one k-point, with the atoms relaxed from where r²SCAN left them after a search in PBEsol, and corrected for its size, with r²SCAN's changes of energy in a larger supercell of 160 atoms", "program": "VASP 6.6.1, with our DFT code for the band gap and the permittivities, and pydefect 0.10.1 for the correction", "known_error": "Four deep acceptors' levels were 0.4 to 1.2 eV deeper than measured; those tests had no larger supercell and no relaxation in the hybrid."}, "notes": ["Only the nearest neighbours are listed, so longer bonds may be left out. An element's sites are numbered in the order in which the structure lists them.", "The remaining notes are on the crystal's structure and ground state.", "r²SCAN puts Cu's and Ag's filled d levels too high, so such a compound's gap is typically 0.6 to 1.1 eV too narrow, and can close."], "caution": "Some of these results are doubtful; see the notes after them.", "structure": {"cell": {"a": 7.738, "b": 6.772, "c": 6.452}, "sites": [["Cu", "4b", 0.2478, 0.1732, 0], ["Zn", "2a", 0, 0.3484, 0.4898], ["Si", "2a", 0, 0.6687, 0.9899], ["Se", "2a", 0, 0.3493, 0.8726], ["Se", "2a", 0, 0.6813, 0.3471], ["Se", "4b", 0.2399, 0.8369, 0.8703]], "relaxed_in": "r²SCAN", "starting_structure": "a calculated one from the Materials Project"}, "values": {"host_band_gap_eV": 2.38, "stable_charges": [0, -1], "further_charges_may_be_stable": true, "transition_levels": [{"charges": "0/-1", "above_valence_band_eV": 0.99, "below_conduction_band_eV": 1.39}], "capture_of_a_carrier": {"charge_before": 0, "captures": "electron", "zero_phonon_line_eV": 1.39, "relaxation_energy_eV": 0.22, "mean_phonon_energy_meV": 59, "huang_rhys_factor": 3.7, "classical_barrier_to_nonradiative_capture_eV": 1.57, "emission_peak_if_radiative_eV": 1.17, "emission_width_at_300_K_eV": 0.3}}, "ground_state": {"method": "r²SCAN", "program": "our DFT code", "energy_above_hull_meV_per_atom": 4, "magnetic_order": "none"}, "notes_on_the_results": {"notes": ["Charges from +1 to −1 were calculated, in a supercell of 64 atoms whose images lie 12.1 Å apart. There, at one mean-value k-point, away from Γ, VASP relaxed 56 defect structures with PBEsol, and then, with r²SCAN, the best at each charge that the defect held. A relaxation stops, often at its first step in the second functional, once it is predicted to gain under 4 meV more in the first or 8 meV in the second, and that gain is counted. One that runs out of steps may have up to 50 meV left. The size correction (after Kumagai and Oba) uses a static permittivity of 9.5 to 10.4 by axis. Each of three sites of Se had its own search through the charges. The numbers here are for the site Se2, on which the defect costs least in r²SCAN, to within 0.05 eV, at a charge of 0.", "VASP then relaxed the perfect cell and three of the defect's structures in DD-RSH-CAM, on the same lattice. The perfect cell's atoms moved by up to 0.05 Å, which gained 0.38 eV, and the defect's structures were given the same moves beforehand. The valence-band top is the perfect cell's highest level, moved by r²SCAN's step from its k-point to the true top. The gap of 2.38 eV is DD-RSH-CAM's by our DFT code on r²SCAN's structure, plus the 0.16 eV by which relaxing widened it at the cell's k-point. DD-RSH-CAM's share of exact exchange falls from 100% at short range to 12% at long range, which is the inverse of the crystal's electronic permittivity, and is half way between at 0.4 Å. In our tests DD-RSH-CAM gives Cu₂O its measured gap, but makes those of CuCl, CuBr and CuI 0.5 to 0.8 eV too wide.", "With r²SCAN, VASP also relaxed the states that are stable or nearly so in a larger supercell, of 160 atoms whose images lie 15.5 Å apart, and corrected them likewise. That changed their energies by −0.01 eV at 0 and −0.01 eV at −1. DD-RSH-CAM wasn't run in that cell, and its energies at those charges are given the same changes.", "As the Fermi level rises through the gap, the defect's charge goes from 0 to −1. (0/−1) lies 0.99 eV above the valence-band top and 1.39 eV below the conduction-band bottom. No positive state was found to be stable in the gap (but no starting structure put a second hole into the first one's distortion).", "Counting from the valence-band top, the study from r²SCAN's energies, in HSE06's gap of 1.7 eV, has (0/−1) at 0.38 eV. That puts (0/−1) 1.30 eV below HSE06's conduction-band bottom. That study's energy at a charge of 0 isn't plain r²SCAN's, whose self-interaction tends to spread a carrier. The trapped hole's energy is taken from its orbital, as calculated in the same structure without that carrier.", "At a charge of −1, it has 1 Si at 1.66 Å, 1 Zn at 1.96 Å and 2 Cu at 2.01 Å, where Se had 1 Si at 2.27 Å, 2 Cu at 2.42 Å and 1 Zn at 2.43 Å, and lies 0.3 Å off the site. At a charge of 0, with one unpaired electron and 83% of the atoms' spin on one Cu, it has 1 Si at 1.70 Å, 2 Cu at 1.92 to 2.02 Å and 1 Zn at 2.02 Å, where Se had 1 Si at 2.27 Å, 2 Cu at 2.42 Å and 1 Zn at 2.43 Å, and lies 0.3 Å off the site.", "The defect's own relaxation in DD-RSH-CAM gained 0.06 eV at +1, 0.13 eV at 0 and 0.03 eV at −1. With self-interaction taken out, the study in r²SCAN traps a hole 0.38 eV from the valence-band top, at a charge of 0. Methods can differ by half an eV or more on such a carrier, even on one structure.", "At a charge of 0 the defect can capture an electron from the conduction-band bottom, which frees 1.39 eV. The atoms then move, by 2.1 amu^½ Å in mass-weighted distance, and give 0.22 eV to phonons, so the emission peaks at 1.17 eV. Of that relaxation, 0.05 eV is the correction for the cell's size, mostly for the ions' polarisation beyond it. The motion and its forces are only those within the cell. By the forces that set off that motion, the phonons' mean energy is 59 meV, and so the Huang–Rhys factor is 3.7. That makes the band 0.27 eV wide at half its height in the cold, and 0.30 eV at 300 K. The two states' parabolas cross 1.6 eV up, which is the classical barrier to capture without light. Any error in DD-RSH-CAM's gap passes into these energies. Stiff modes rule the phonons' mean energy, so the Huang–Rhys factor is a lower bound. This hybrid's light wasn't checked against measurement.", "The levels on the other sites are only for information, and are from r²SCAN's energies in the first supercell, counted from HSE06's valence-band top. On Se1 it costs 0.02 eV more in mid-gap, and has (0/−1) shallow, about 0.071 eV from the valence-band top by a hydrogen-like model. On Se3 it costs 0.18 eV more in mid-gap, and has (0/−1) shallow, about 0.071 eV from the valence-band top by a hydrogen-like model.", "Another form of this crystal is 4 meV per atom lower, so this one may be unstable to a distortion that this supercell can't hold."]}, "run_times": {"this_property": ["Our DFT code, r²SCAN DFPT permittivity and Born charges with their ground state (16 atoms, 72 k-points, further k-points of its own for the field's response): 8 s on one H100 GPU.", "Our DFT code, RPA@r²SCAN dielectric matrix at one q-point with its ground state (16 atoms, 2 k-points, 1,410 empty bands, 150 eV screening cutoff): 47 s on 16 vCPUs (AMD EPYC).", "Our DFT code, DD-RSH-CAM single point (16 atoms, 54 k-points): 4.4 min on 16 vCPUs (AMD EPYC).", "Our DFT code, DD-RSH-CAM's screened stand-in single point with band energies (16 atoms, 54 k-points, bands at 3 k-points): 5.9 min on 16 vCPUs (AMD EPYC).", "Our DFT code, r²SCAN single point (16 atoms, 36 k-points): 20 s on 4 vCPUs (AMD EPYC).", "Our DFT code, HSE06 single point with band energies (16 atoms, 54 k-points, bands at 3 k-points): 4.3 min on 16 vCPUs (AMD EPYC).", "Our DFT code, r²SCAN single point with band energies (16 atoms, 54 k-points, bands at 4 k-points): 31 s on 4 vCPUs (Intel Xeon).", "Our DFT code, r²SCAN DFPT Γ-point phonons, permittivity and Born charges with their ground state (16 atoms, 72 k-points, further k-points of its own for the field's response): 24 min on 4 vCPUs (Intel Xeon Platinum 8259CL).", "pydefect, finite-size charge corrections, 62 runs: 1 to 4 s each on 4 vCPUs, summing to 2.3 min.", "Its runs, timed or not, include those on the perfect crystal, and the semilocal search for the defect's structures."]}}